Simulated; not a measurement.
{"formula": "Ti3RuO8", "space_group": "Immm", "property": "quasiparticle band gap", "method": {"name": "G₀W₀ from HSE06, without phonons or spin–orbit coupling", "program": "VASP 6.6.1", "known_error": "We have no test on such magnets, and in our tests on 15 magnetic insulators of 3d metals, G₀W₀ from HSE06 was within 0.45 eV of the measured gap, mostly an optical one, in five of divalent manganese, and 0.8 to 1.8 eV too wide in the others, but in one more, which r²SCAN leaves nearly without a gap, it was 1.1 eV too narrow."}, "notes": ["Whether the gap is direct is judged in the zone of the magnetic cell, which is twice as large as the crystal's primitive cell and folds its bands.", "Spin–orbit coupling on Ru could move the gap by tenths of an eV or more, either way.", "VASP gives the quasiparticle levels, in the ground state's magnetic order, and our own scripts extrapolate them in k-points and basis and interpolate them between k-points.", "The remaining notes are on the crystal's structure and ground state.", "Without a U, r²SCAN can turn an insulating oxide or halide with moments into a metal.", "r²SCAN can give a metal moments that are too large, or that the real one lacks, and can choose the wrong order."], "caution": "Some of these results are doubtful; see the notes after them.", "values": {"band_gap_eV": 1.58, "gap_type": "indirect", "least_direct_gap_eV": 1.87, "numerical_error_eV": 0.18, "band_gap_with_spin_orbit_eV": null, "band_gap_in_HSE06_eV": 1.49, "quasiparticle_weight_at_valence_top": 0.75, "quasiparticle_weight_at_conduction_bottom": 0.76}, "structure": {"cell": {"a": 5.95, "b": 6.478, "c": 6.536}, "sites": [["Ti", "2a", 0, 0, 0], ["Ti", "4f", 0.2461, 0.5, 0], ["Ru", "2b", 0, 0.5, 0.5], ["O", "4g", 0, 0.3064, 0], ["O", "4h", 0, 0.1983, 0.5], ["O", "8m", 0.2426, 0, 0.1994]], "relaxed_in": "r²SCAN", "starting_structure": "an ordered model of a disordered alloy, made by putting other elements into a structure from the Materials Project or the Crystallography Open Database and relaxing it with the learned potential PET-OMat"}, "ground_state": {"method": "r²SCAN", "program": "our DFT code", "energy_above_hull_meV_per_atom": 46, "band_gap_eV": 0.0, "magnetic_order": "antiferromagnetic"}, "notes_on_the_results": {"notes": ["By their charge within the atoms' spheres, the states at the top are 57% Ru d and 30% O p, and those at the bottom 47% Ru d and 28% Ti d. In these runs HSE06's own gap is 1.49 eV. The electrons' permittivity ε∞, in the RPA on HSE06's orbitals, is 6.1 on the finest mesh. The quasiparticles' weights Z are 0.75 at the top and 0.76 at the bottom.", "Convergence: meshes of 2 and 8 k-points, with the screening and the empty bands cut off at 100 eV, put the two edge states 1.36 eV apart. Extrapolating the mesh changes that by 0.00 eV, and extrapolating the basis by +0.23 eV. These steps are numerical, and only their sum is G₀W₀'s gap. The basis's effect was found by G₀W₀ from r²SCAN+U on a coarse mesh, in the chemical cell with parallel spins, with cutoffs of up to 400 eV, and carried to these states by a fit on their orbitals. The gap's numerical error is about ±0.18 eV, mostly from the basis.", "With spin–orbit coupling and the spins along c, the gap is 1.58 eV. The shifts are those of like states in PBEsol+U, at the edges' k-points and others near them in energy. They are found in a fixed potential, so any reordering of the d orbitals is left out. Self-consistent r²SCAN+U was tried first, but didn't finish, or didn't reach this state or find its like levels. These values with the coupling are unsure, since on Ru the coupling may be strong enough to reorder a shell or to bring another level to the gap, which such shifts would miss.", "HSE06 can hold up moments and open a false gap in a compound of a 4d or 5d metal that is really a metal, as many ruthenates and molybdates are.", "The remaining notes are on the crystal's structure and ground state.", "The ground state leaves out spin–orbit coupling, which is strong on Ru, and can change or remove the moments, and with them the order and any gap."]}, "run_times": {"this_property": ["Our DFT code, HSE06 single point with band energies (24 atoms, 54 k-points, bands at 6 k-points, spin-polarised): 56 s on 16 vCPUs (AMD EPYC)."]}}